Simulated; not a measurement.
{"formula": "Mn2NiRh9", "space_group": "P4/mmm", "property": "relaxed structure and formation energy", "method": {"name": "r²SCAN", "program": "dft", "known_error": "On magnetic metals in our tests, it missed measured formation enthalpies by 0.08 eV per atom and volumes by 2% on average. Its competing phases and elements may have used any of our builds. Put on one zero, their energies agreed within 0.13 meV per atom in nine of ten, but about one magnetic run in fifty ended in another state."}, "notes": ["A learned potential took the relaxation's first steps, and DFT finished it. No distortion of lower symmetry was looked for, except any that an order of spins or orbitals brings, so the crystal may be unstable against one.", "The hull is built from a list of measured and predicted phases of these elements, in the same method. Most of those were relaxed by a learned potential and then loosely by DFT, which in a few left the potential's cell as it was.", "In our tests the cohesive energies of 22 transition metals missed by 0.4 eV per atom on average, and a compound carries its elements' errors in proportion.", "The states at the Fermi level are averaged over about 0.1 eV.", "A label such as Rh1 counts that element's sites, in the structure's order.", "The formation energy is relative to antiferromagnetic δ-Mn (lower in r²SCAN than its usual form), ferromagnetic fcc Ni and fcc Rh.", "Our list of phases has no other structure of this formula, so none was compared.", "r²SCAN can give a metal moments that are too large, or that the real one lacks, and can choose the wrong order."], "caution": "Some of these results are doubtful; see the notes after them.", "values": {"formation_energy_eV_per_atom": -0.129, "energy_above_hull_meV_per_atom": 30, "cohesive_energy_eV_per_atom": 5.14, "band_gap_eV": 0.0, "states_at_fermi_level_per_eV_per_atom": 1.08, "unenhanced_sommerfeld_coefficient_mJ_per_K2_per_mol_of_atoms": 2.54, "density_g_per_cm3": 11.21, "volume_Å3_per_atom": 13.52, "magnetic_order": "ferrimagnetic", "kind_of_order_is_decided_in_this_method": true, "net_moment_μB_per_formula_unit": 2.62, "dimensions_of_bonding": 3, "is_polar": false, "nearest_neighbours_Å": {"Ni–Rh": 2.64, "Rh–Rh": 2.64, "Mn–Rh": 2.67}, "neighbours": {"Mn": "12 Rh (4 at 2.67 and 8 at 2.69 Å) [cuboctahedron]", "Ni": "12 Rh (8 at 2.64 and 4 at 2.67 Å) [cuboctahedron]", "Rh1": "8 Rh at 2.64 Å and 4 Ni at 2.67 Å [cuboctahedron]", "Rh2": "8 Rh (4 at 2.67 and 4 at 2.69 Å) and 4 Mn at 2.69 Å [cuboctahedron]", "Rh3": "4 Mn at 2.67 Å and 8 Rh (4 at 2.69 and 4 at 2.70 Å) [cuboctahedron]", "Rh4": "2 Ni at 2.64 Å, 8 Rh (2 at 2.64, 4 at 2.67 and 2 at 2.70 Å) and 2 Mn at 2.69 Å [cuboctahedron]"}, "shortest_distances_of_other_pairs_Å": {"Mn–Ni": 3.77, "Mn–Mn": 3.77, "Ni–Ni": 3.77}, "lowest_mixture_of_other_formulas": [{"formula": "MnRh7", "space_group": "Fm-3m", "share_of_atoms": 0.815, "formation_energy_eV_per_atom": -0.129, "structure_is_by_analogy": true}, {"formula": "MnNi3", "space_group": "Pm-3m", "share_of_atoms": 0.111, "formation_energy_eV_per_atom": -0.203, "structure_is_from": "the Materials Project"}, {"formula": "MnRh", "space_group": "Pm-3m", "share_of_atoms": 0.074, "formation_energy_eV_per_atom": -0.42, "structure_is_from": "the Materials Project"}], "energy_above_that_mixture_meV_per_atom": 30}, "structure": {"cell": {"a": 3.775, "c": 11.382}, "sites": [["Mn", "2g", 0, 0, 0.3315], ["Ni", "1a", 0, 0, 0], ["Rh", "1c", 0.5, 0.5, 0], ["Rh", "2e", 0, 0.5, 0.5], ["Rh", "2h", 0.5, 0.5, 0.3321], ["Rh", "4i", 0, 0.5, 0.1625]], "relaxed_in": "r²SCAN", "before_relaxation": {"source": "a calculated one from the Alexandria database", "space_group": "P4/mmm", "cell": {"a": 3.805, "c": 11.414}, "sites": [["Mn", "2g", 0, 0, 0.3317], ["Ni", "1a", 0, 0, 0], ["Rh", "1c", 0.5, 0.5, 0], ["Rh", "2e", 0, 0.5, 0.5], ["Rh", "2h", 0.5, 0.5, 0.3329], ["Rh", "4i", 0, 0.5, 0.1659]]}}, "notes_on_the_results": {"notes": ["In its magnetic order, a distortion shifts atoms by up to 0.04 Å, which is averaged out in the structure that is given."]}, "run_times": {"relaxation_and_ground_state": ["The learned potential PET-OMat, first guess at the structure, which DFT may not use (12 atoms): 8 s on 4 vCPUs (Intel Xeon).", "r²SCAN single point, 5 runs (12 atoms, spin-polarised): from 18 s (64 k-points) to 46 s (288 k-points, light settings) on 4 vCPUs (AMD EPYC), summing to 2.8 min.", "r²SCAN single point, 14 runs (spin-polarised): from 10 s to 42 s (both of those: 24 atoms, 144 k-points, light settings) on 16 vCPUs (AMD EPYC), summing to 6.1 min.", "r²SCAN relaxation, 8 runs (spin-polarised): from 10 s (12 atoms, 256 k-points, 4 steps) to 42 s (12 atoms, 588 k-points, 4 steps) on 16 vCPUs (AMD EPYC), summing to 4.0 min.", "r²SCAN single point with band energies (12 atoms, 588 k-points, bands at 126 k-points, spin-polarised): 41 s on 16 vCPUs (AMD EPYC).", "Together these used 3.1 vCPU-hours."]}}